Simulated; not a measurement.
{"formula": "Sr3InRhO6", "space_group": "R-3c", "property": "electric field gradients and quadrupole couplings", "method": {"name": "r²SCAN", "program": "dft", "known_error": "In our tests on 74 crystals, 83 quadrupole couplings of various elements lay typically 10% from the measured ones, and within 25% four times in five, though small ones can be far off."}, "notes": ["The gradients are for atoms at rest. Vzz is the tensor's principal value of largest size. A coupling is the size of eQVzz/h, for the isotope's tabulated quadrupole moment Q (Stone, IAEA, INDC(NDS)-0833, 2021).", "Spin–orbit coupling is left out, which can move the gradients at and beside In. In our tests it moved some heavy elements' by next to nothing, and Bi's in Bi₂Se₃ by over half.", "The remaining notes are on the crystal's structure and ground state.", "The gap of an oxide of Zn, Cd, In or tetravalent Sn in r²SCAN is often half the real one."], "caution": "Some of these results are doubtful; see the notes after them.", "structure": {"cell": {"a": 9.631, "c": 11.425}, "sites": [["Sr", "18e", 0.3694, 0, 0.25], ["In", "6a", 0, 0, 0.25], ["Rh", "6b", 0, 0, 0], ["O", "36f", 0.0206, 0.1748, 0.385]], "relaxed_in": "r²SCAN", "starting_structure": "a calculated one from the Materials Project"}, "values": {"sites": {"Sr": {"Vzz_1e21_V_per_m2": 4.38, "asymmetry": 0.03, "isotope": "87Sr", "quadrupole_coupling_size_MHz": 32.3, "highest_NQR_line_MHz": 5.38}, "In": {"Vzz_1e21_V_per_m2": -9.02, "asymmetry": 0.0, "Vzz_axis": "along c", "isotope": "115In", "quadrupole_coupling_size_MHz": 168, "highest_NQR_line_MHz": 28.1}, "Rh": {"Vzz_1e21_V_per_m2": 2.91, "asymmetry": 0.0}, "O": {"Vzz_1e21_V_per_m2": -6.31, "asymmetry": 0.87, "isotope": "17O", "quadrupole_coupling_size_MHz": 3.91, "highest_NQR_line_MHz": 1.06}}}, "ground_state": {"method": "r²SCAN", "program": "dft", "energy_above_hull_meV_per_atom": 0, "magnetic_order": "none"}, "notes_on_the_results": {"notes": ["By Löwdin's projections, In's p orbital along the axis of Vzz holds 0.44 electrons, and the two across it 0.41 each on average. These counts move charge from anions to cations, so they compare only between sites with like neighbours, and to about 0.03 electron. In our tests an imbalance of under 0.2 electron followed the gradient poorly.", "Where the asymmetry is near 1, Vzz's sign and axis say little."]}, "run_times": {"this_property": ["r²SCAN single point with electric field gradients (22 atoms, 128 k-points): 13 s on 4 vCPUs (AMD EPYC).", "r²SCAN single point (22 atoms, 128 k-points): 22 s on 4 vCPUs (AMD EPYC).", "Together these used 2.3 vCPU-minutes."]}}